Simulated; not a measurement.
{"formula": "AgCu8Se6", "space_group": "R-3", "property": "Bader charges", "method": {"name": "r²SCAN, with Bader's analysis of the density", "program": "our DFT code", "known_error": "In our tests on over 100 crystals, our DFT code's and VASP's mean charges of an element differed by 0.01 e in the median, and by about 0.3 e at most, in perchlorates, where our DFT code's match a calculation with all the electrons."}, "notes": ["A Bader charge is not an oxidation state: in a salt it's usually smaller, and in an alloy it also counts how the atoms share the space.", "Our own script averages the atoms' charges, and gives any maximum of the density on a bond between two like atoms of a non-metal or metalloid to those atoms.", "Electrons between the atoms, as in an electride, count as an atom's unless the density has a maximum there."], "values": {"mean_charges_e": {"Ag": 0.44, "Cu": 0.36, "Se": -0.55}, "mean_basin_volumes_Å3": {"Ag": 18.4, "Cu": 12.8, "Se": 26.2}}, "structure": {"cell": {"a": 6.803, "c": 20.821}, "sites": [["Ag", "3a", 0, 0, 0], ["Cu", "6c", 0, 0, 0.4357], ["Cu", "18f", 0.0151, 0.2843, 0.1379], ["Se", "18f", 0.0065, 0.6805, 0.7452]], "relaxed_in": "r²SCAN", "starting_structure": "a calculated one from the Alexandria database"}, "ground_state": {"method": "r²SCAN", "program": "our DFT code", "energy_above_hull_meV_per_atom": 62, "magnetic_order": "none"}, "run_times": {"this_property": ["Our DFT code, r²SCAN single point with Bader charges (15 atoms, 400 k-points): 35 s on 16 vCPUs (Intel Xeon)."]}}